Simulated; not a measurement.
{"formula": "Na3Tl3MnCl8", "space_group": "R-3m", "property": "effective masses", "method": {"name": "r²SCAN+U+rVV10 without spin–orbit coupling or phonons, as the bare bands' conductivity masses, averaged over each edge's carriers at 300 K", "program": "The DFT code and BoltzTraP2 26.3.1", "known_error": "We have no test on magnets, whose masses depend strongly on the functional and the U."}, "notes": ["A carrier's mass is the harmonic mean over directions.", "The distance to the next band is the least at one k-point, among the states within 0.1 eV of the edge.", "The masses are averaged over magnetic domains.", "Spin–orbit coupling on its heavy atoms can change the masses markedly.", "The moments are held in their order, which a real crystal may have lost at 300 K. Another order, even of nearly the same energy, can halve or double a heavy mass.", "These masses can depend strongly on the U, and with the same U two codes differed by a quarter in one of our tests. Real carriers in such a crystal may hop as small polarons, which are left out.", "The remaining notes are on the crystal's structure and ground state.", "In our tests on five chlorides and bromides, the gap in r²SCAN with a U was up to 1.5 eV too narrow.", "With spin–orbit coupling a gap in r²SCAN+U+rVV10 is usually too narrow, so it needn't be nearer the real one than the gap without.", "r²SCAN+U+rVV10 can choose the wrong magnetic order, or give one to a crystal that really has none."], "caution": "The crystal's structure or ground state is in some doubt; see the notes after the results.", "structure": {"cell": {"a": 7.989, "c": 22.167}, "sites": [["Na", "9d", 0.5, 0, 0.5], ["Tl", "9e", 0.5, 0, 0], ["Mn", "3b", 0, 0, 0.5], ["Cl", "6c", 0, 0, 0.2359], ["Cl", "18h", 0.1539, 0.8461, 0.5651]], "relaxed_in": "r²SCAN+U+rVV10 (U = 1.7 eV on Mn)", "starting_structure": "a calculated one from the Alexandria database"}, "values": {"electron_mass_mₑ": 0.63, "electron_masses_by_direction_mₑ": {"in the ab plane": 0.58, "along c": 0.76}, "electron_density_of_states_mass_mₑ": 0.62, "effective_density_of_conduction_states_at_300_K_per_cm3": 1.2e+19, "distance_to_the_next_conduction_band_of_its_spin_eV": 0.46, "hole_mass_mₑ": 1.7, "hole_masses_by_direction_mₑ": {"in the ab plane": 3.6, "along c": 0.84}, "hole_density_of_states_mass_mₑ": 2.3, "effective_density_of_valence_states_at_300_K_per_cm3": 8.6e+19, "distance_to_the_next_valence_band_of_its_spin_eV": 0.0}, "ground_state": {"method": "r²SCAN+U+rVV10", "program": "dft", "energy_above_hull_meV_per_atom": 39, "magnetic_order": "antiferromagnetic", "kind_of_order_is_decided_in_this_method": false}, "notes_on_the_results": {"notes": ["The magnetic cell is twice as large as the crystal's primitive cell. That folds the bands, so the next band can be the same one, brought from another wavevector.", "The remaining notes are on the crystal's structure and ground state.", "The magnetic order is undecided, since the lowest states are too close to rank with confidence. The spins lie 8.0 Å or more apart and hardly couple, so they would be paramagnetic at all but the lowest temperatures.", "The ground state's band edges weren't searched for again with spin–orbit coupling, so its gap with that may be too wide."]}, "run_times": {"this_property": ["r²SCAN+U+rVV10 single point with band energies, 6 runs (30 atoms, 64 k-points, spin-polarised): from 30 s (bands at 25 k-points) to 4.0 min (bands at 320 k-points) on 16 vCPUs (Intel Xeon), summing to 13 min.", "BoltzTraP2, band interpolation and Boltzmann transport (30 atoms, 20 bands, 583 irreducible k-points): 12 s on 4 vCPUs (AMD EPYC).", "Together these used 3.5 vCPU-hours."]}}